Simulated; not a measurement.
{"formula": "Fe4Rh3Ir", "space_group": "Pmmm", "property": "electric field gradients and quadrupole couplings", "method": {"name": "r²SCAN", "program": "dft", "known_error": "These runs use the DFT code's usual PAW data, as the ground state did."}, "notes": ["The gradients are for atoms at rest. Vzz is the tensor's principal value of largest size. A coupling is the size of eQVzz/h, for the isotope's tabulated quadrupole moment Q (Stone, IAEA, INDC(NDS)-0833, 2021). A site's number counts its element's sites in the structure's order.", "Spin–orbit coupling is left out, which can move the gradients at and beside Ir. In our tests it moved some heavy elements' by next to nothing, and Bi's in Bi₂Se₃ by over half.", "The gradients are those of the magnetic state, whose order, uneven filling of the orbitals or slight distortion can give a site a gradient or an asymmetry that the structure's symmetry forbids. Where it makes a site's atoms differ, the largest is given. An NQR line leaves out the hyperfine field of that order, which would split it.", "The remaining notes are on the crystal's structure and ground state.", "r²SCAN puts the magnetic metals Cr, Fe and Co too low in energy beside many of their compounds, so one that has been made can seem unstable, most of all where that element is among its competing phases.", "The magnetic orders were compared without spin–orbit coupling, which is strong on Rh and Ir, and can change which is lowest.", "r²SCAN can give a metal moments that are too large, or that the real one lacks, and can choose the wrong order."], "caution": "Some of these results are doubtful; see the notes after them.", "values": {"sites": {"Fe1": {"Vzz_1e21_V_per_m2": -0.43, "asymmetry": 0.98}, "Fe2": {"Vzz_1e21_V_per_m2": 2.38, "asymmetry": 0.88}, "Fe3": {"Vzz_1e21_V_per_m2": 0.8, "asymmetry": 0.86}, "Rh1": {"Vzz_1e21_V_per_m2": -0.19, "asymmetry": 0.02}, "Rh2": {"Vzz_1e21_V_per_m2": 0.22, "asymmetry": 0.25}, "Ir": {"Vzz_1e21_V_per_m2": -1.04, "asymmetry": 0.95, "Vzz_axis": "along a", "isotope": "191Ir", "quadrupole_coupling_size_MHz": 20.6, "highest_NQR_line_MHz": 11.7}}}, "structure": {"cell": {"a": 2.994, "b": 4.238, "c": 8.479}, "sites": [["Fe", "1a", 0, 0, 0], ["Fe", "1c", 0, 0, 0.5], ["Fe", "2r", 0, 0.5, 0.25], ["Rh", "1f", 0.5, 0.5, 0], ["Rh", "2s", 0.5, 0, 0.248], ["Ir", "1h", 0.5, 0.5, 0.5]], "relaxed_in": "r²SCAN", "starting_structure": "a calculated one from the Alexandria database"}, "ground_state": {"method": "r²SCAN", "program": "dft", "energy_above_hull_meV_per_atom": 11, "magnetic_order": "ferromagnetic"}, "notes_on_the_results": {"notes": ["At Ir, a coarser mesh of k-points changes the gradient by 7%.", "By Löwdin's projections in the DFT code, Ir's d orbitals hold 8.16 electrons, and dxy + dx²−y² − (dxz + dyz)/2 − dz² is +0.03, with z along the axis of Vzz. These counts move charge from anions to cations, so they compare only between sites with like neighbours, and to about 0.03 electron. A positive imbalance makes Vzz more positive, but uneven p orbitals, which aren't counted, often outweigh it.", "The gradient at Ir is less sure than the known error says.", "At Fe1, Fe2, Fe3, Rh1 and Rh2, a coarser mesh of k-points may change the gradient by up to a quarter, or by 0.04 × 10²¹ V/m² where it is small.", "Where the asymmetry is near 1, Vzz's sign and axis say little.", "The remaining notes are on the crystal's structure and ground state.", "The crystal's relaxation moved far from the starting structure."]}, "run_times": {"this_property": ["r²SCAN single point with electric field gradients (8 atoms, 3,528 k-points, spin-polarised): 60 s on 16 vCPUs (Intel Xeon).", "r²SCAN single point with electric field gradients on a coarser k-mesh as a check (8 atoms, 1,728 k-points, spin-polarised): 76 s on 16 vCPUs (Intel Xeon).", "r²SCAN single point (8 atoms, 840 k-points, spin-polarised): 49 s on 16 vCPUs (AMD EPYC).", "Together these used 49 vCPU-minutes."]}}